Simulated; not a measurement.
{"formula": "MgVO2", "space_group": "R-3m", "property": "surface energy and band edges", "of": {"face": "(1 0 -1 4)", "termination": "MgVO2, with MgVO2 at 2.13 Å beneath it as cut"}, "method": {"name": "r²SCAN+U (U = 1 eV on V) on a slab, with HSE06 for the band edges that are marked so", "program": "dft", "known_error": "Magnets with a gap are untested, and on ten faces of other crystals ionisation energies were on average 0.8 eV too low in r²SCAN and 0.4 eV off in HSE06, and up to 1.7 and 1.1 too low. No slab in those tests had a U."}, "notes": ["The slab was started in the crystal's magnetic order, and no other was tried at the face.", "The band edges are the crystal's own, and leave out the face's states in the gap.", "The moments are sizes, for each element's outermost atoms, however deep those lie. Each is within a sphere whose radius is about 0.4 of its atom's shortest bond, so a change in that bond at the face changes the value by that alone.", "The cut breaks 11.0 Mg–O (2.07 to 2.11 Å) and 11.0 V–O (2.15 to 2.19 Å) bonds per nm², for the two new faces together.", "With a U, the d or f electrons at a face may have several states, and no other was sought.", "The slab is bare and stoichiometric. A learned potential (PET-OMat) chose its cut and starting positions, from which r²SCAN+U relaxed it, with its middle held. A reconstruction may have been missed.", "The remaining notes are on the crystal's structure and ground state.", "In our tests on oxides, the gap in r²SCAN with a U missed measured ones by 0.5 eV on average, and was about as often too wide as too narrow.", "r²SCAN+U can choose the wrong magnetic order, or give one to a crystal that really has none."], "caution": "Some of these results are doubtful; see the notes after them.", "structure": {"cell": {"a": 2.988, "c": 14.989}, "sites": [["Mg", "3a", 0, 0, 0], ["V", "3b", 0, 0, 0.5], ["O", "6c", 0, 0, 0.2542]], "relaxed_in": "r²SCAN+U (U = 1 eV on V)", "starting_structure": "a calculated one from the Open Quantum Materials Database", "slab": {"atoms": 128, "thickness_A": 17.0, "surface_cell": {"a": 6.76, "b": 10.85, "gamma": 97.8}}}, "values": {"surface_energy_J_per_m2": 1.26, "ionisation_energy_eV": 2.23, "electron_affinity_eV": -0.2, "ionisation_energy_hse06_eV": 2.65, "electron_affinity_hse06_eV": -0.5, "gap_at_face_eV": 1.0, "empty_surface_states_below_conduction_bottom_eV": 1.43, "tensile_surface_stress_averaged_over_directions_N_per_m": 2.9, "outer_atoms_move_out_from_slab_middle_A": {"O": 0.01, "V": -0.03, "Mg": -0.04}, "moment_within_spheres_of_topmost_atoms_μB": {"V": 2.2}, "their_moment_within_spheres_in_the_crystal_μB": {"V": 2.18}}, "ground_state": {"method": "r²SCAN+U", "program": "dft", "energy_above_hull_meV_per_atom": 0, "magnetic_order": "antiferromagnetic"}, "notes_on_the_results": {"notes": ["The lowest of the face's empty states lies only 1.24 eV under the vacuum level, and so may reach well outside the face.", "The remaining notes are on the crystal's structure and ground state.", "The lowest calculated mixture of competing phases rests on the fitted energy of V, with which that metal's compounds are usually off by 0.1 eV for each of its atoms, and seldom by over 0.3. Alloys and other metal-rich compounds of V are left out in r²SCAN+U, and one of them might lower the mixture.", "A non-collinear magnetic order, of which none was calculated, is likely to be lower.", "In its magnetic order, a distortion strains the crystal by up to 0.5% and shifts atoms by up to 0.05 Å, which is averaged out in the structure that is given."]}, "run_times": {"this_property": ["The learned potential PET-OMat, first guess at the structure, which DFT may not use (16 atoms): 9 s on 4 vCPUs (AMD EPYC).", "The learned potential PET-OMat, screening and relaxations of candidate slabs, 5 runs: from 9 s (at most 96 atoms) to 4.5 min (at most 96 atoms, 7 faces) on 16 vCPUs (AMD EPYC), summing to 9.7 min.", "r²SCAN+U relaxation in a fixed cell, 8 runs (spin-polarised, cell with vacuum): from 65 s (80 atoms, 6 k-points, 7 steps) to 8.1 min (208 atoms, 4 k-points, 3 steps) on 16 vCPUs (AMD EPYC), summing to 34 min.", "r²SCAN+U single point, 17 runs (spin-polarised): from 10 s (16 atoms, 96 k-points) to 9.2 min (208 atoms, 9 k-points, cell with vacuum) on 16 vCPUs (AMD EPYC), summing to 45 min.", "r²SCAN+U single point with band energies, 4 runs (spin-polarised, cell with vacuum): from 4.7 min (128 atoms, 15 k-points, bands at 17 k-points) to 15 min (208 atoms, 9 k-points, bands at 14 k-points) on 16 vCPUs (AMD EPYC), summing to 38 min.", "r²SCAN+U single point with band energies (16 atoms, 48 k-points, bands at 1 k-point, spin-polarised): 12 s on 4 vCPUs (AMD EPYC).", "HSE06 single point with band energies (16 atoms, 48 k-points, bands at 1 k-point, spin-polarised): 36 s on 16 vCPUs (AMD EPYC).", "HSE06 single point (80 atoms, 6 k-points, spin-polarised, cell with vacuum): 83 min on 32 vCPUs (AMD EPYC).", "HSE06 single point, 2 runs (64 atoms, 6 k-points, spin-polarised, cell with vacuum): 69 to 81 min each on 16 vCPUs (AMD EPYC).", "HSE06 single point, out of memory (144 atoms, 4 k-points, spin-polarised, cell with vacuum): 70 s on 16 vCPUs (AMD EPYC).", "Together these used 119 vCPU-hours.", "These runs were for 4 cuts of its faces together."]}}